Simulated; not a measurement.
{"formula": "Li3CrCl6", "space_group": "R-3", "property": "effective masses", "method": {"name": "r²SCAN+U without spin–orbit coupling or phonons, as the bare bands' conductivity masses, averaged over each edge's carriers at 300 K", "program": "The DFT code and BoltzTraP2 26.3.1"}, "notes": ["A carrier's mass is the harmonic mean over directions.", "The distance to the next band is the least at one k-point, among the states within 0.1 eV of the edge.", "A density-of-states mass is that of one band with both spins which would hold as many carriers.", "The moments are held in their order, which a real crystal may have lost at 300 K. Another order, even of nearly the same energy, can halve or double a heavy mass.", "These masses can depend strongly on the U, and with the same U two codes differed by a quarter in one of our tests. Real carriers in such a crystal may hop as small polarons, which are left out.", "Coordinates of k are in the reciprocal axes of the conventional cell.", "The remaining notes are on the crystal's structure and ground state.", "In our tests on five chlorides and bromides, the gap in r²SCAN with a U was up to 1.5 eV too narrow.", "r²SCAN+U can choose the wrong magnetic order, or give one to a crystal that really has none."], "caution": "Some of these results are doubtful; see the notes after them.", "values": {"electron_mass_mₑ": 8.5, "electron_masses_by_direction_mₑ": {"in the ab plane": 7.3, "along c": 12}, "electron_density_of_states_mass_mₑ": 8.7, "effective_density_of_conduction_states_at_300_K_per_cm3": 6.4e+20, "conduction_bottom_at": "Γ", "distance_to_the_next_conduction_band_of_its_spin_eV": 0.0, "distance_to_the_conduction_bottom_of_the_other_spin_eV": 1.31, "hole_mass_mₑ": 7.7, "hole_masses_by_direction_mₑ": {"in the ab plane": 6.9, "along c": 9.9}, "hole_density_of_states_mass_mₑ": 11, "effective_density_of_valence_states_at_300_K_per_cm3": 9.3e+20, "valence_top_at": "zone-boundary point k = (0.5, 0.5, 0)", "distance_to_the_next_valence_band_of_its_spin_eV": 0.0, "distance_to_the_valence_top_of_the_other_spin_eV": 0.14}, "structure": {"cell": {"a": 10.581, "c": 12.551}, "sites": [["Li", "18f", 0.0565, 0.2703, 0.2014], ["Cr", "3a", 0, 0, 0], ["Cr", "3b", 0, 0, 0.5], ["Cl", "18f", 0.0177, 0.1939, 0.3955], ["Cl", "18f", 0.0239, 0.1884, 0.887]], "relaxed_in": "r²SCAN+U (U = 1 eV on Cr)", "starting_structure": "a calculated one from the Alexandria database"}, "ground_state": {"method": "r²SCAN+U", "program": "dft", "energy_above_hull_meV_per_atom": 43, "magnetic_order": "ferromagnetic", "kind_of_order_is_decided_in_this_method": false}, "notes_on_the_results": {"notes": ["Two bands of one spin meet at the conduction bottom, to within 5 meV.", "HSE06 puts the valence top near k = (0, 0.67, 0.33), so the holes' masses may differ from these.", "The remaining notes are on the crystal's structure and ground state.", "Another structure of this formula, one built by analogy in space group P-31c, lies 31 meV per atom below the crystal.", "The magnetic order is undecided, since the lowest states are too close to rank with confidence.", "The gap depends on the order: in r²SCAN+U and on the same k-points, another state, with opposed spins and no net moment, has a gap that is 0.13 eV wider."], "on_the_method": {"known_error": "We have no test on magnets or on bands as narrow as its electrons' and holes', whose masses depend strongly on the functional and the U, and whose real carriers often hop as small polarons."}}, "run_times": {"this_property": ["r²SCAN+U single point with band energies, 5 runs (20 atoms, 128 k-points, spin-polarised): from 11 s (bands at 26 k-points) to 2.2 min (bands at 320 k-points) on 16 vCPUs, summing to 4.8 min.", "BoltzTraP2, band interpolation and Boltzmann transport (20 atoms, 20 bands, 445 irreducible k-points): 7 s on 4 vCPUs (Intel Xeon).", "Together these used 76 vCPU-minutes."]}}